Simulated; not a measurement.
{"formula": "Sr3MgAg3", "space_group": "C2/m", "property": "plasma frequency and Fermi velocity", "method": {"name": "r²SCAN", "program": "The DFT code and BoltzTraP2 26.3.1", "known_error": "In our tests on 28 metals, its plasma frequencies missed the measured ones by 13% in the median and were mostly too high, most of all in the magnets Fe and FeSn, at 1.7 and 2.6 times the measured."}, "notes": ["BoltzTraP2 interpolated the bands from 8572 irreducible k-points. The sums over the Fermi surface are at 300 K, without spin–orbit coupling. The plasma frequency is Drude's, unscreened. All electrons are taken to have one mean free path λ, which isn't calculated. Correlations that make electrons heavier are left out."], "structure": {"cell": {"a": 12.445, "b": 4.59, "c": 15.907, "beta": 110.36}, "sites": [["Sr", "4i", 0.0175, 0, 0.3783], ["Sr", "4i", 0.1037, 0, 0.9225], ["Sr", "4i", 0.2403, 0, 0.2306], ["Mg", "4i", 0.2587, 0, 0.5842], ["Ag", "4i", 0.3776, 0, 0.4582], ["Ag", "4i", 0.3977, 0, 0.9227], ["Ag", "4i", 0.4542, 0, 0.7632]], "relaxed_in": "r²SCAN", "starting_structure": "a calculated one from the Alexandria database"}, "values": {"plasma_frequency_eV": 3.06, "rms_fermi_velocity_1e5_m_per_s": 4.63, "resistivity_times_mean_free_path_1e-16_ohm_m2": 26.6, "lowest_plasma_frequency_eV": 2.62, "highest_plasma_frequency_eV": 3.34, "resistivity_times_mean_free_path_along_best_axis_1e-16_ohm_m2": 22.1, "resistivity_times_mean_free_path_along_worst_axis_1e-16_ohm_m2": 33.5}, "ground_state": {"method": "r²SCAN", "program": "dft", "energy_above_hull_meV_per_atom": 14, "magnetic_order": "none"}, "notes_on_the_results": {"notes": ["The plasma frequency is 3.34 eV along b, 3.16 at 9° from the normal to the ab plane and 2.62 at 9° from a, with a root mean square of 3.06. On their own k-mesh, these sums have 0.51 states per eV and atom at the Fermi level.", "The resistivity times λ is 22.1 × 10⁻¹⁶ Ω m² along b, 26.5 at 8° from the normal to the ab plane and 33.5 at 8° from a, with a harmonic mean of 26.6."]}, "run_times": {"this_property": ["r²SCAN single point with band energies, 24 runs (14 atoms, 120 k-points): from 19 s (bands at 58 k-points) to 66 s (bands at 858 k-points) on 16 vCPUs (AMD EPYC), summing to 20 min.", "BoltzTraP2, band interpolation and Boltzmann transport, 5 runs (14 atoms, 9 bands): from 3 s (58 irreducible k-points) to 61 s (2,881 irreducible k-points) on 4 vCPUs (AMD EPYC), summing to 81 s.", "BoltzTraP2, band interpolation and Boltzmann transport (14 atoms, 9 bands, 8,572 irreducible k-points): 3.2 min on 32 vCPUs (AMD EPYC).", "Together these used 7.0 vCPU-hours."]}}